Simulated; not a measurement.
{"formula": "Ca6Pd3Ag", "space_group": "P2_1/m", "property": "electric field gradients and quadrupole couplings", "method": {"name": "r²SCAN", "program": "our DFT code", "known_error": "In our tests on 74 crystals, 83 quadrupole couplings of various elements lay typically 10% from the measured ones, and within 25% four times in five, though small ones can be far off."}, "notes": ["The gradients are for atoms at rest. Vzz is the tensor's principal value of largest size. A coupling is the size of eQVzz/h, for the isotope's tabulated quadrupole moment Q (Stone, IAEA, INDC(NDS)-0833, 2021). A site's number counts its element's sites in the structure's order."], "caution": "Some of these results are doubtful; see the notes after them.", "values": {"sites": {"Ca1": {"Vzz_1e21_V_per_m2": 0.61, "asymmetry": 0.38, "Vzz_axis": "at 72° to its shortest bond (to Pd)", "isotope": "43Ca", "quadrupole_coupling_size_MHz": 0.597, "highest_NQR_line_MHz": 0.126}, "Ca2": {"Vzz_1e21_V_per_m2": -0.99, "asymmetry": 0.01, "Vzz_axis": "at 44° to its shortest bond (to Pd)", "isotope": "43Ca", "quadrupole_coupling_size_MHz": 0.974, "highest_NQR_line_MHz": 0.209}, "Ca3": {"Vzz_1e21_V_per_m2": 2.39, "asymmetry": 0.27, "Vzz_axis": "at 76° to its shortest bond (to Pd)", "isotope": "43Ca", "quadrupole_coupling_size_MHz": 2.36, "highest_NQR_line_MHz": 0.502}, "Ca4": {"Vzz_1e21_V_per_m2": -1.94, "asymmetry": 0.68, "Vzz_axis": "at 47° to its shortest bond (to Pd)", "isotope": "43Ca", "quadrupole_coupling_size_MHz": 1.91, "highest_NQR_line_MHz": 0.39}, "Ca5": {"Vzz_1e21_V_per_m2": 2.67, "asymmetry": 0.07, "Vzz_axis": "at 85° to its shortest bond (to Pd)", "isotope": "43Ca", "quadrupole_coupling_size_MHz": 2.63, "highest_NQR_line_MHz": 0.564}, "Ca6": {"Vzz_1e21_V_per_m2": 2.2, "asymmetry": 0.02, "Vzz_axis": "at 87° to its shortest bond (to Pd)", "isotope": "43Ca", "quadrupole_coupling_size_MHz": 2.17, "highest_NQR_line_MHz": 0.465}, "Pd1": {"Vzz_1e21_V_per_m2": -6.06, "asymmetry": 0.72, "isotope": "105Pd", "quadrupole_coupling_size_MHz": 96.7, "highest_NQR_line_MHz": 26.8}, "Pd2": {"Vzz_1e21_V_per_m2": 7.2, "asymmetry": 0.35, "isotope": "105Pd", "quadrupole_coupling_size_MHz": 115, "highest_NQR_line_MHz": 33.7}, "Pd3": {"Vzz_1e21_V_per_m2": 3.14, "asymmetry": 0.86, "isotope": "105Pd", "quadrupole_coupling_size_MHz": 50.2, "highest_NQR_line_MHz": 13.6}, "Ag": {"Vzz_1e21_V_per_m2": -5.61, "asymmetry": 0.84}}}, "structure": {"cell": {"a": 10.823, "b": 4.236, "c": 13.025, "beta": 110.7}, "sites": [["Ca", "2e", 0.018, 0.25, 0.3907], ["Ca", "2e", 0.0715, 0.25, 0.9098], ["Ca", "2e", 0.3848, 0.25, 0.5688], ["Ca", "2e", 0.6581, 0.25, 0.1952], ["Ca", "2e", 0.66, 0.25, 0.9052], ["Ca", "2e", 0.7605, 0.25, 0.6783], ["Pd", "2e", 0.1448, 0.25, 0.1586], ["Pd", "2e", 0.408, 0.25, 0.9692], ["Pd", "2e", 0.8051, 0.25, 0.4711], ["Ag", "2e", 0.4204, 0.25, 0.2875]], "relaxed_in": "r²SCAN", "starting_structure": "a calculated one from the Alexandria database"}, "ground_state": {"method": "r²SCAN", "program": "our DFT code", "energy_above_hull_meV_per_atom": 81, "magnetic_order": "none"}, "notes_on_the_results": {"notes": ["The gradient at Pd1, Pd2 and Pd3 is what is left of large parts that cancel. In our repeats of gradients over 0.3 × 10²¹ V/m² that passed our other checks, our DFT code's and VASP's sizes differed by over a quarter at 3 of 36 sites of Pd and 12 of 55 of Pt.", "At Pd1, Pd2, Pd3 and Ag, a coarser mesh of k-points may change the gradient by up to a quarter, or by 0.04 × 10²¹ V/m² where it is small.", "Where the asymmetry is near 1, Vzz's sign and axis say little."]}, "run_times": {"this_property": ["Our DFT code, r²SCAN single point with electric field gradients, 2 runs (20 atoms): 62 s (168 k-points) and 1.7 min (360 k-points) on 16 vCPUs (Intel Xeon)."]}}